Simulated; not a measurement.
{"formula": "Ni2Cu8Au", "space_group": "C2/m", "property": "Mössbauer parameters", "of": {"nucleus": "197Au"}, "method": {"name": "r²SCAN", "program": "dft", "known_error": "Those of linear gold(I) were 11 to 38% too small, and those of square-planar gold(III) up to 1.9 mm/s off, most of all where the measured one is near zero."}, "notes": ["Spin–orbit coupling is left out, which can move the gradients at and beside Au. In our tests it moved some heavy elements' by next to nothing, and Bi's in Bi₂Se₃ by over half.", "Where the asymmetry is near 1, the signs and Vzz's axis say little.", "The line was fitted to shifts from −1.47 to +2.45 mm/s, so one outside that range may be further off."], "values": {"sites": {"Au": {"isomer_shift_mm_per_s": null, "quadrupole_splitting_mm_per_s": 0.33, "Vzz_1e21_V_per_m2": 2.77, "asymmetry": 0.89, "Vzz_axis": "along b"}}}, "structure": {"cell": {"a": 13.078, "b": 3.604, "c": 5.709, "beta": 105.06}, "sites": [["Ni", "4i", 0.2712, 0, 0.3659], ["Cu", "4i", 0.0957, 0, 0.4654], ["Cu", "4i", 0.1864, 0, 0.9101], ["Cu", "4i", 0.3572, 0, 0.8042], ["Cu", "4i", 0.4498, 0, 0.2826], ["Au", "2a", 0, 0, 0]], "relaxed_in": "r²SCAN", "starting_structure": "a calculated one from the Alexandria database"}, "ground_state": {"method": "r²SCAN", "program": "dft", "energy_above_hull_meV_per_atom": 32, "magnetic_order": "none"}, "notes_on_the_results": {"notes": ["The parameters are for atoms at rest. Velocities are for the γ ray of 77.3 keV. The splitting has the sign of eQVzz, for the ground level's tabulated quadrupole moment Q of +547 mb (Stone, IAEA, INDC(NDS)-0833, 2021).", "At Au the isomer shift comes out as +2.92 mm/s.", "At Au, a coarser mesh of k-points changes the quadrupole splitting by 0.02 mm/s.", "By Löwdin's projections in the DFT code, Au's d orbitals hold 9.75 electrons, and dxy + dx²−y² − (dxz + dyz)/2 − dz² is −0.01, with z along the axis of Vzz. These counts move charge from anions to cations, so they compare only between sites with like neighbours, and to about 0.03 electron. A positive imbalance makes Vzz more positive, but uneven p orbitals, which aren't counted, often outweigh it.", "The isomer shift is against a source in Pt, from the density at the nucleus by a straight line that is fitted to the measured shifts of 12 sites. It misses those by nearly a fifth of their range, so the shift isn't given as a value."]}, "run_times": {"this_property": ["r²SCAN single point with electric field gradients (11 atoms, 1,440 k-points): 29 s on 16 vCPUs (Intel Xeon).", "r²SCAN single point with electric field gradients on a coarser k-mesh as a check (11 atoms, 756 k-points): 42 s on 4 vCPUs (Intel Xeon).", "r²SCAN single point (11 atoms, 756 k-points): 23 s on 16 vCPUs (AMD EPYC).", "Together these used 17 vCPU-minutes."]}}